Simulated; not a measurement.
{"formula": "LaPd2Au10", "space_group": "Fmmm", "property": "Mössbauer parameters", "of": {"nucleus": "197Au"}, "method": {"name": "r²SCAN", "program": "dft", "known_error": "Those of linear gold(I) were 11 to 38% too small, and those of square-planar gold(III) up to 1.9 mm/s off, most of all where the measured one is near zero."}, "notes": ["Spin–orbit coupling is left out, which can move the gradients at and beside Au. In our tests it moved some heavy elements' by next to nothing, and Bi's in Bi₂Se₃ by over half.", "Where the asymmetry is near 1, the signs and Vzz's axis say little."], "structure": {"cell": {"a": 5.635, "b": 12.921, "c": 13.48}, "sites": [["La", "4a", 0, 0, 0], ["Pd", "8e", 0.25, 0.25, 0], ["Au", "8d", 0.25, 0, 0.25], ["Au", "16m", 0, 0.109, 0.3935], ["Au", "16m", 0, 0.1759, 0.1674]], "relaxed_in": "r²SCAN", "starting_structure": "a calculated one from the Alexandria database"}, "values": {"sites": {"Au1": {"isomer_shift_mm_per_s": null, "quadrupole_splitting_mm_per_s": -1.65, "Vzz_1e21_V_per_m2": -14.2, "asymmetry": 0.76, "Vzz_axis": "at 40° to its shortest bond (to Au)"}, "Au2": {"isomer_shift_mm_per_s": null, "quadrupole_splitting_mm_per_s": -2.38, "Vzz_1e21_V_per_m2": -22.5, "asymmetry": 0.05, "Vzz_axis": "at 31° to its shortest bond (to Pd)"}, "Au3": {"isomer_shift_mm_per_s": null, "quadrupole_splitting_mm_per_s": 1.94, "Vzz_1e21_V_per_m2": 16.4, "asymmetry": 0.85, "Vzz_axis": "towards a neighbouring Au"}}}, "ground_state": {"method": "r²SCAN", "program": "dft", "energy_above_hull_meV_per_atom": 19, "magnetic_order": "none"}, "notes_on_the_results": {"notes": ["The parameters are for atoms at rest. Velocities are for the γ ray of 77.3 keV. The splitting has the sign of eQVzz, for the ground level's tabulated quadrupole moment Q of +547 mb (Stone, IAEA, INDC(NDS)-0833, 2021). A site's number counts its element's sites in the structure's order.", "At Au1 the isomer shift comes out as +0.25 mm/s.", "At Au2 the isomer shift comes out as +1.22 mm/s.", "At Au3 the isomer shift comes out as +1.13 mm/s.", "By Löwdin's projections in the DFT code, Au1's d orbitals hold 9.73 electrons, and dxy + dx²−y² − (dxz + dyz)/2 − dz² is +0.02, with z along the axis of Vzz; Au2's d orbitals hold 9.73 electrons, and dxy + dx²−y² − (dxz + dyz)/2 − dz² is +0.03, with z along the axis of Vzz; Au3's d orbitals hold 9.77 electrons, and dxy + dx²−y² − (dxz + dyz)/2 − dz² is +0.03, with z along the axis of Vzz. These counts move charge from anions to cations, so they compare only between sites with like neighbours, and to about 0.03 electron. A positive imbalance makes Vzz more positive, but uneven p orbitals, which aren't counted, often outweigh it.", "The isomer shift is against a source in Pt, from the density at the nucleus by a straight line that is fitted to the measured shifts of 12 sites. It misses those by nearly a fifth of their range, so the shift isn't given as a value."]}, "run_times": {"this_property": ["r²SCAN single point with electric field gradients (13 atoms, 864 k-points): 2.3 min on 4 vCPUs (Intel Xeon).", "r²SCAN single point with electric field gradients on a coarser k-mesh as a check (13 atoms, 384 k-points): 88 s on 4 vCPUs (Intel Xeon).", "r²SCAN single point (13 atoms, 384 k-points): 24 s on 16 vCPUs (AMD EPYC).", "Together these used 22 vCPU-minutes."]}}